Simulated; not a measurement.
{"formula": "CaLaPd2Ge4", "space_group": "Amm2", "property": "Bader charges", "method": {"name": "r²SCAN, with Bader's analysis of the density", "program": "our DFT code", "known_error": "In our tests on over 100 crystals, our DFT code's and VASP's mean charges of an element differed by 0.01 e in the median, and by about 0.3 e at most, in perchlorates, where our DFT code's match a calculation with all the electrons."}, "notes": ["Sites are numbered by element in the order of the structure's list, and are given only where an element's atoms differ by 0.05 e or more.", "A Bader charge is not an oxidation state: in a salt it's usually smaller, and in an alloy it also counts how the atoms share the space.", "Our own script averages the atoms' charges, and gives any maximum of the density on a bond between two like atoms of a non-metal or metalloid to those atoms.", "Electrons between the atoms, as in an electride, count as an atom's unless the density has a maximum there."], "structure": {"cell": {"a": 4.252, "b": 4.369, "c": 17.894}, "sites": [["Ca", "2a", 0, 0, 0], ["La", "2b", 0.5, 0, 0.2138], ["Pd", "2a", 0, 0, 0.7804], ["Pd", "2b", 0.5, 0, 0.4292], ["Ge", "2a", 0, 0, 0.3559], ["Ge", "2a", 0, 0, 0.6428], ["Ge", "2b", 0.5, 0, 0.5664], ["Ge", "2b", 0.5, 0, 0.8571]], "relaxed_in": "r²SCAN", "starting_structure": "a calculated one from the Open Quantum Materials Database"}, "values": {"mean_charges_e": {"Ca": 1.44, "La": 1.56, "Pd": -0.85, "Ge": -0.32}, "charges_of_unlike_sites_e": {"Ge1": 0.01, "Ge2": -0.65, "Ge3": -0.66, "Ge4": 0.01}, "mean_basin_volumes_Å3": {"Ca": 14.5, "La": 22.4, "Pd": 21.1, "Ge": 21.8}}, "ground_state": {"method": "r²SCAN", "program": "our DFT code", "energy_above_hull_meV_per_atom": 40, "magnetic_order": "none"}, "run_times": {"this_property": ["Our DFT code, r²SCAN single point with Bader charges (8 atoms, 512 k-points): 44 s on 4 vCPUs (AMD EPYC)."]}}